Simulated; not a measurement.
{"formula": "NaBr", "space_group": "Fm-3m", "property": "the elastic constants, and the bulk, shear and Young's moduli", "method": {"name": "small strains, starting from the crystal as relaxed in r²SCAN", "program": "our DFT code", "run_in": "r²SCAN", "as_run": ["Our DFT code strained the relaxed crystal, in r²SCAN."], "in_general": "The cell is strained slightly along each independent direction, its atoms are relaxed, and the elastic constants are read from the stresses, in the ground state's own method and magnetic order. The moduli are Hill's means for a dense polycrystal at 0 K. They say how a perfect crystal gives at first, and nothing of when it yields or breaks. Our DFT code, VASP or ABINIT gives the forces and stresses, and our own scripts fit the constants to them. Outside our DFT code they also relax the atoms, and they correct VASP's stress for its cutoff."}, "notes": ["Our DFT code strained the relaxed crystal, in r²SCAN."], "values": {"bulk_modulus_in_GPa": 22, "shear_modulus_in_GPa": 14, "Young's_modulus_in_GPa": 34}, "structure": {"cell": {"a": 5.95}, "sites": [["Na", "4a", 0, 0, 0], ["Br", "4b", 0.5, 0.5, 0.5]], "relaxed_in": "r²SCAN", "starting_structure": "a measured one from the Crystallography Open Database"}, "notes_on_the_results": {"notes": ["Elastic constants in GPa (atoms relaxed under strains of about 1%): C₁₁ = 47.3, C₁₂ = 9.8, C₄₄ = 10.9.", "A polycrystal, by Hill's mean: bulk modulus 22.3 GPa, shear modulus 13.5 GPa, Young's modulus 33.8 GPa, Poisson's ratio 0.25."]}, "run_times": {"this_calculation": ["Our DFT code, r²SCAN relaxation in a fixed cell for the elastic constants, 2 runs (2 atoms, 7×7×7 k-mesh, 1 step): 2 s each on 4 vCPUs (Intel Xeon)."]}}